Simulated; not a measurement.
{"material": "amorphous SiO₂/largely crystalline HfO₂ with an oxide layer of 75% Ac and 25% Mg", "family": "dipole layers between amorphous silica and largely crystalline hafnia", "design": {"dopant": "Mg", "codopant": "Ac", "share": 75}, "added_cations_1e14_per_cm2": {"Ac": 5.44, "Mg": 1.81}, "method": "Learned potentials made this structure. NEP89 quenched the two films, and PET-MAD relaxed them, and then, with every mass set to 25 u, melted the middle of the stack at 5000 K, held it at 3200 K for 4.5 ps, cooled it to 1400 K in 9 ps and then to 100 K, and relaxed it. r²SCAN at 500 eV (PAW, Γ point, dipole correction) then relaxed it for up to 12 steps, towards 0.12 eV/Å. Atoms tagged 0 stayed where the potentials put them, and those tagged 2 moved as one body. The undoped stacks' and crystalline oxides' values were calculated beforehand in the DFT code, with the same PAW files. A threshold shift is the vacuum step of a blank, which is the same stack with a layer of HfO₂, less this stack's.", "check_against_measurements": "This method missed its check: for six elements, differences between mean shifts were 0.32 V off, where 0.25 was allowed and predicting no change gives 0.44. That supports a large change's direction, and not its size. The other quantities are unchecked. No measured shift was compared for Ac.", "limits": "There is no silicon channel, gate metal or fixed charge, and the layer was put at the interface by hand. The potentials have no explicit long-range electrostatics. PET-MAD's energies favour large dipoles more than r²SCAN's do, so it probably exaggerates differences between layers. The slab's free faces can set its gap. The melt's height is fixed by an assumed volume for each oxide, which the added thickness mostly repeats.", "note": "This is one small glass. Its step scatters from glass to glass by 0.6 to 1.2 V, depending on the layer, so only the mean of many is a prediction. A state's shares are as the DFT code divides it among the atoms, and another division would give other shares.", "zero_of_the_shifts": "The blank only adds HfO₂ to HfO₂, which should shift nothing, yet its vacuum step lies 0.26 ± 0.05 V from that of the stack with no layer, for an unknown cause. So the zero of these shifts is unsure by about that much, and those from the blank were mostly more negative than the measured ones.", "threshold_shift_of_all_cells_V": {"mean": -0.437, "standard_error": 0.076, "cells": 127, "mean_from_the_stack_with_no_layer": -0.168}, "r2SCAN": {"vacuum_step_hafnia_less_silica_eV": -0.837, "slab_gap_eV": 4.172, "highest_filled_state_shares": {"O": 0.94, "Si": 0.0, "Hf": 0.04, "Mg": 0.0, "Ac": 0.02}, "lowest_empty_state_shares": {"O": 0.61, "Si": 0.08, "Hf": 0.13, "Mg": 0.1, "Ac": 0.09}, "threshold_shift_V": -0.781, "largest_force_left_eV_per_angstrom": 0.114, "dopants": {"Ac": {"effective_coordination_number": 5.75, "oxygen_bond_angstrom": 2.532, "share_of_its_oxygens_on_Si": 0.38, "share_of_its_oxygens_on_Hf": 0.76}, "Mg": {"effective_coordination_number": 3.4, "oxygen_bond_angstrom": 1.932, "share_of_its_oxygens_on_Si": 0.29, "share_of_its_oxygens_on_Hf": 0.71}}, "Si_O_Si_bridges": 41, "oxygens_on_one_Si": 14, "O_O_bonds": 0}, "structure_from_the_learned_potentials": {"cell_angstrom": [10.5, 10.5, 30.0], "elements": "O O O O O O Si Si O Si Si O Si Si O O O Si O O O O O Si O Si O O O O O O Si O O Si Si Si O Si O O O O Si O O O Si O O Si Si Si O Si O O O Si O Si O O O Si O O O Si O O O Hf O Hf O O Hf O O O O O Hf Hf O O O O O O Hf O Hf O O O O Hf O O O O O O Hf Hf Hf Hf O O Hf O O O Hf Hf O O O Hf O O O Hf Hf Hf O Hf O O O Hf Hf O O Hf O O O O O Hf O O O O Mg Ac O O O O Ac Ac O Ac O Ac Mg Ac O", "tags": "0100101101011100000011111000011001011101100101010000111000100011111111112112211222121222121121121111222111121211222221222121222221211211121121111111111111111111111", "positions_angstrom": [[6.141, 8.973, 7.635], [2.154, 3.979, 11.218], [9.391, 1.949, 9.395], [10.166, 5.298, 6.589], [0.776, 7.665, 10.172], [6.963, 2.756, 8.748], [8.331, 3.205, 9.517], [1.262, 10.032, 13.427], [1.742, 6.793, 5.817], [5.02, 8.79, 10.622], [8.683, 5.002, 7.195], [8.959, 0.469, 11.395], [9.257, 1.509, 16.992], [1.118, 8.182, 15.842], [5.403, 3.307, 6.79], [3.148, 7.397, 7.994], [1.824, 9.548, 8.318], [3.17, 6.574, 6.589], [3.683, 3.306, 8.768], [4.172, 9.455, 9.384], [6.622, 8.853, 11.013], [1.05, 4.008, 13.753], [9.14, 7.903, 11.86], [3.49, 3.37, 10.441], [4.666, 7.173, 10.663], [0.199, 6.823, 6.34], [8.494, 9.266, 6.911], [4.538, 7.1, 5.861], [6.724, 8.22, 5.34], [3.743, 1.857, 11.064], [6.55, 4.294, 13.237], [7.877, 6.436, 6.974], [0.592, 8.653, 8.905], [3.255, 5.364, 13.275], [10.077, 9.801, 9.389], [9.047, 0.432, 9.806], [0.261, 7.591, 11.699], [7.586, 8.327, 12.289], [7.638, 0.006, 9.149], [7.511, 4.678, 11.996], [0.426, 8.953, 17.097], [3.407, 5.007, 6.841], [8.854, 4.558, 8.769], [0.892, 6.211, 12.307], [5.357, 8.448, 6.278], [5.397, 1.461, 15.952], [4.016, 9.436, 6.62], [4.304, 9.66, 11.86], [8.147, 7.855, 6.129], [7.968, 3.675, 6.51], [6.979, 1.038, 6.802], [7.304, 10.127, 7.623], [3.902, 0.738, 12.244], [5.367, 5.705, 10.264], [8.029, 1.631, 13.689], [4.506, 4.257, 7.756], [0.11, 7.644, 7.741], [5.345, 5.358, 8.67], [7.895, 9.678, 13.304], [3.329, 9.028, 8.069], [9.567, 7.525, 5.361], [6.842, 2.643, 7.138], [7.962, 3.399, 11.066], [10.389, 0.371, 13.566], [6.482, 7.695, 20.784], [8.888, 0.505, 12.971], [4.617, 4.434, 10.945], [1.717, 9.372, 14.822], [6.837, 5.725, 10.898], [1.85, 4.881, 12.61], [1.088, 8.826, 12.387], [2.452, 0.585, 13.016], [10.295, 3.581, 24.658], [5.607, 9.216, 19.741], [10.256, 10.322, 21.052], [10.293, 10.271, 23.133], [5.044, 9.153, 22.846], [7.063, 2.196, 19.724], [5.065, 6.175, 20.533], [5.043, 6.431, 22.646], [5.044, 3.902, 22.836], [6.792, 3.582, 24.656], [3.367, 2.755, 20.913], [8.543, 9.156, 22.84], [5.006, 1.697, 20.598], [6.794, 5.02, 23.126], [10.296, 6.387, 24.598], [10.291, 1.138, 24.61], [10.42, 7.3, 15.201], [1.543, 9.152, 22.841], [9.926, 2.348, 20.425], [3.259, 5.463, 21.089], [1.543, 7.679, 24.23], [4.047, 10.484, 20.436], [3.514, 7.422, 17.872], [8.544, 3.906, 22.844], [1.64, 4.445, 19.268], [7.952, 0.68, 16.276], [3.376, 9.396, 17.749], [6.133, 5.876, 17.082], [5.051, 1.18, 22.649], [8.544, 6.434, 22.644], [3.291, 8.827, 24.66], [6.67, 0.046, 21.041], [0.058, 7.679, 20.7], [7.869, 6.352, 16.291], [6.517, 2.03, 17.645], [1.544, 2.432, 24.235], [8.584, 7.634, 20.699], [5.043, 7.68, 24.233], [5.767, 7.794, 17.884], [1.876, 1.912, 18.955], [10.296, 5.018, 23.127], [3.294, 6.385, 24.602], [1.548, 6.429, 22.644], [10.292, 8.829, 24.657], [3.294, 10.266, 23.132], [3.072, 3.399, 18.252], [6.793, 6.388, 24.601], [6.794, 8.83, 24.659], [8.545, 1.186, 22.649], [1.323, 2.963, 20.69], [1.546, 3.899, 22.84], [4.933, 6.035, 15.598], [3.295, 3.579, 24.657], [3.295, 5.017, 23.127], [8.543, 7.684, 24.228], [5.045, 2.434, 24.231], [3.296, 1.137, 24.601], [6.511, 0.52, 14.578], [1.54, 1.179, 22.652], [4.061, 7.857, 19.915], [6.084, 0.045, 18.241], [6.794, 10.272, 23.134], [8.627, 0.691, 20.34], [8.242, 9.24, 19.559], [4.742, 2.394, 18.629], [8.544, 2.433, 24.235], [4.471, 5.475, 18.527], [8.484, 6.573, 19.048], [6.798, 1.139, 24.609], [1.804, 7.215, 18.775], [5.577, 9.359, 15.143], [1.437, 6.238, 20.464], [9.528, 0.605, 18.335], [8.838, 5.318, 12.598], [2.5, 7.329, 16.06], [10.472, 1.9, 16.071], [4.817, 10.144, 16.793], [8.55, 4.195, 19.682], [6.67, 7.394, 13.189], [5.04, 1.243, 13.281], [0.019, 4.86, 21.056], [6.146, 3.891, 16.796], [4.378, 7.548, 13.903], [8.486, 8.526, 17.264], [6.646, 4.968, 20.964], [1.398, 9.941, 19.177], [8.466, 2.859, 17.502], [9.348, 5.244, 14.727], [1.355, 2.755, 15.198], [4.767, 3.717, 14.59], [2.826, 3.336, 16.308]]}, "structure_after_r2SCAN": {"cell_angstrom": [10.5, 10.5, 30.0], "elements": "O O O O O O Si Si O Si Si O Si Si O O O Si O O O O O Si O Si O O O O O O Si O O Si Si Si O Si O O O O Si O O O Si O O Si Si Si O Si O O O Si O Si O O O Si O O O Si O O O Hf O Hf O O Hf O O O O O Hf Hf O O O O O O Hf O Hf O O O O Hf O O O O O O Hf Hf Hf Hf O O Hf O O O Hf Hf O O O Hf O O O Hf Hf Hf O Hf O O O Hf Hf O O Hf O O O O O Hf O O O O Mg Ac O O O O Ac Ac O Ac O Ac Mg Ac O", "tags": "0100101101011100000011111000011001011101100101010000111000100011111111112112211222121222121121121111222111121211222221222121222221211211121121111111111111111111111", "positions_angstrom": [[6.141, 8.973, 7.635], [2.15, 3.979, 11.17], [9.391, 1.949, 9.395], [10.166, 5.298, 6.589], [0.764, 7.645, 10.147], [6.963, 2.756, 8.748], [8.328, 3.203, 9.528], [1.234, 9.993, 13.385], [1.742, 6.793, 5.817], [5.005, 8.768, 10.629], [8.683, 5.002, 7.195], [9.009, 0.442, 11.385], [9.244, 1.474, 16.911], [1.033, 8.114, 15.672], [5.403, 3.307, 6.79], [3.148, 7.397, 7.994], [1.824, 9.548, 8.318], [3.17, 6.574, 6.589], [3.683, 3.306, 8.768], [4.172, 9.455, 9.384], [6.609, 8.854, 10.972], [1.082, 3.952, 13.682], [9.109, 7.887, 11.795], [3.479, 3.353, 10.425], [4.652, 7.154, 10.645], [0.199, 6.823, 6.34], [8.494, 9.266, 6.911], [4.538, 7.1, 5.861], [6.724, 8.22, 5.34], [3.684, 1.808, 10.968], [6.586, 4.294, 13.263], [7.877, 6.436, 6.974], [0.592, 8.653, 8.905], [3.254, 5.377, 13.226], [10.077, 9.801, 9.389], [9.052, 0.431, 9.806], [0.227, 7.553, 11.676], [7.566, 8.302, 12.254], [7.638, 0.006, 9.149], [7.509, 4.666, 11.995], [0.316, 8.801, 16.956], [3.407, 5.007, 6.841], [8.854, 4.558, 8.769], [0.885, 6.178, 12.252], [5.357, 8.448, 6.278], [5.349, 1.494, 15.842], [4.016, 9.436, 6.62], [4.272, 9.646, 11.85], [8.147, 7.855, 6.129], [7.968, 3.675, 6.51], [6.979, 1.038, 6.802], [7.304, 10.127, 7.623], [3.833, 0.729, 12.18], [5.357, 5.684, 10.276], [8.003, 1.624, 13.589], [4.506, 4.257, 7.756], [0.11, 7.644, 7.741], [5.345, 5.358, 8.67], [7.873, 9.655, 13.263], [3.329, 9.028, 8.069], [9.567, 7.525, 5.361], [6.842, 2.643, 7.138], [7.924, 3.374, 11.06], [10.352, 0.299, 13.606], [6.325, 7.558, 20.723], [8.879, 0.467, 12.954], [4.625, 4.393, 10.935], [1.766, 9.348, 14.763], [6.83, 5.704, 10.888], [1.855, 4.87, 12.57], [1.051, 8.808, 12.332], [2.373, 0.584, 12.928], [10.162, 3.365, 24.501], [5.521, 9.023, 19.528], [10.109, 9.983, 20.89], [10.16, 10.056, 22.976], [4.911, 8.937, 22.688], [6.958, 1.99, 19.623], [4.916, 6.015, 20.39], [4.91, 6.215, 22.489], [4.911, 3.686, 22.679], [6.658, 3.366, 24.499], [3.293, 2.582, 20.719], [8.41, 8.941, 22.683], [4.929, 1.495, 20.437], [6.66, 4.804, 22.969], [10.163, 6.172, 24.441], [10.158, 0.922, 24.453], [10.339, 7.395, 14.859], [1.41, 8.936, 22.684], [9.86, 2.021, 20.325], [3.132, 5.264, 20.941], [1.41, 7.463, 24.073], [3.958, 10.305, 20.218], [3.557, 7.137, 17.582], [8.411, 3.691, 22.687], [1.496, 4.194, 19.121], [7.91, 0.751, 16.118], [3.372, 9.142, 17.495], [6.368, 5.827, 17.219], [4.918, 0.965, 22.492], [8.41, 6.218, 22.486], [3.157, 8.612, 24.503], [6.575, -0.165, 20.877], [-0.19, 7.274, 20.31], [7.766, 6.445, 16.014], [6.503, 1.952, 17.537], [1.41, 2.217, 24.078], [8.328, 7.323, 20.392], [4.91, 7.465, 24.076], [5.754, 7.697, 17.852], [1.799, 1.665, 18.828], [10.163, 4.802, 22.97], [3.161, 6.169, 24.445], [1.415, 6.213, 22.487], [10.159, 8.613, 24.5], [3.16, 10.05, 22.975], [2.992, 3.183, 18.187], [6.66, 6.172, 24.444], [6.661, 8.614, 24.502], [8.412, 0.97, 22.492], [1.218, 2.684, 20.554], [1.412, 3.684, 22.683], [4.814, 6.143, 15.887], [3.162, 3.363, 24.5], [3.161, 4.802, 22.97], [8.41, 7.468, 24.071], [4.912, 2.218, 24.074], [3.163, 0.921, 24.444], [6.436, 0.591, 14.435], [1.406, 0.964, 22.495], [3.964, 7.688, 19.715], [6.08, -0.087, 18.037], [6.661, 10.056, 22.977], [8.542, 0.396, 20.156], [8.087, 8.958, 19.315], [4.677, 2.178, 18.466], [8.411, 2.218, 24.078], [4.436, 5.266, 18.475], [7.872, 6.169, 18.805], [6.665, 0.923, 24.452], [1.837, 6.923, 18.565], [5.663, 9.394, 15.107], [1.337, 5.971, 20.229], [9.405, 0.406, 18.154], [8.875, 5.295, 12.503], [2.341, 7.161, 15.872], [10.447, 1.888, 15.993], [4.699, 10.192, 16.661], [8.438, 3.91, 19.753], [6.626, 7.387, 13.133], [4.945, 1.285, 13.206], [-0.052, 4.572, 20.929], [6.228, 3.862, 16.784], [4.346, 7.544, 13.984], [8.22, 8.739, 16.872], [6.49, 4.789, 20.874], [1.397, 9.584, 19.027], [8.484, 2.784, 17.513], [9.365, 5.218, 14.662], [1.36, 2.638, 15.067], [4.756, 3.826, 14.69], [2.794, 3.186, 16.237]]}, "run_times": ["melt and quench of 2 cells with the learned potential PET-MAD, 64 runs (163 atoms): 2,132 to 4,833 s each on 4 vCPUs (AMD EPYC, Intel Xeon).", "r²SCAN relaxation, 127 runs (163 atoms): 269 to 2,180 s each on 16 vCPUs (AMD EPYC, Intel Xeon).", "HSE06 single point, 4 runs (163 atoms): 701 to 1,604 s each on 16 vCPUs (AMD EPYC, Intel Xeon)."]}